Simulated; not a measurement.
{"formula": "Ca2Mn2O2SeS", "space_group": "Cm", "property": "lattice thermal conductivity", "of": {"temperature_K": 600}, "method": {"name": "the phonons' Boltzmann equation with three-phonon, four-phonon and isotope scattering but none by spins, and wave-like tunnelling between branches, on forces from r²SCAN", "program": "The DFT code, phono3py 4.13 and FourPhonon 1.3, with our own scripts for the force constants", "known_error": "In our tests near 300 K, some in PBEsol, crystals that were too anharmonic for this method or had imaginary modes came out at 0.3 to 4 times the measured value."}, "notes": ["Se and S are ordered here on sites with like surroundings, over which a real sample may mix them at random. The conductivity is the ordered model's. Scattering by disorder is left out, so the disordered alloy's may be several times lower, above all where it mixes unlike masses.", "An element's sites are numbered in the order in which the structure lists them.", "Wavevectors q are in the reciprocal axes of the conventional cell.", "The remaining notes are on the crystal's structure and ground state.", "r²SCAN can choose the wrong magnetic order, or give one to a crystal that really has none."], "caution": "Some of these results are doubtful; see the notes after them.", "structure": {"cell": {"a": 13.447, "b": 3.821, "c": 5.857, "beta": 89.86}, "sites": [["Ca", "2a", 0, 0, 0], ["Ca", "2a", 0.3273, 0, 0.4977], ["Mn", "2a", 0.6029, 0, 0.596], ["Mn", "2a", 0.711, 0, 0.115], ["O", "2a", 0.5892, 0, 0.9367], ["O", "2a", 0.7339, 0, 0.4481], ["Se", "2a", 0.3263, 0, 0.9927], ["S", "2a", -0.0029, 0, 0.4937]], "relaxed_in": "r²SCAN", "starting_structure": "a calculated one from the Open Quantum Materials Database"}, "values": {"conductivity_W_per_m_K": null}, "ground_state": {"method": "r²SCAN", "program": "dft", "energy_above_hull_meV_per_atom": 0, "magnetic_order": "antiferromagnetic"}, "notes_on_the_results": {"notes": ["The conductivity isn't settled, since in displacements as large as thermal motion's at 600 K the cubic forces are 32.0% of the harmonic ones, and we trust force constants of the lattice at rest only up to 30%. Its phonons' widths are on average 4.5% of their frequencies. The fitted force constants give no imaginary phonon.", "The solution itself came to 1.88 W/(m K), as a mean over directions. That and the figures below may be far off, and count as no values. In our tests, crystals that were too anharmonic mostly came out at 0.4 to 0.9 times their measured conductivities, but CuI at 4 times. The force constants were fitted to the forces in 86 randomly displaced supercells, with Born charges found by perturbation theory with PBEsol+U, on the crystal as relaxed in that, with a U of 3.9 eV on Mn.", "By direction, the solution came to 1.68 W/(m K) along a, 2.42 along b and 1.53 along c.", "The forces are those of the antiferromagnetic state that was calculated, at 0 K. Its spins then have less symmetry than the crystal, so the fit averages the force constants over their domains, and misses the harmonic forces by 0.4%. Heat that the spins carry is left out, and so is their scattering of phonons. That scattering would lower the lattice's part, above all where the spins are disordered. In our test at 300 K, MnF₂, MnO and MnTe, and NiO and Fe₂O₃ with a U, came out at 0.7 to 1.4 times their measured conductivities, but Cr₂O₃ at 3.4 times.", "The heat capacity is 2.13 MJ/(m³ K). In displacements as large as classical thermal motion's, the cubic forces are 32% of the harmonic ones. The strongest bonds set that figure, which says little of a loosely held atom. Over all the modes, most of which carry little heat, the phonons' widths are on average 4.5% of their frequencies. Four-phonon collisions make 19% of the scattering of those that carry the heat.", "Half of the heat is carried by phonons below 50 cm⁻¹, and nine tenths below 157, in a spectrum that reaches 580 and whose widest gap runs from 466 to 505. Half is carried by free paths of over 15 nm, in modes that hold 0.79% of the heat capacity. Half is carried by phonons that are faster than 2.6 km/s, and half by those that live longer than 4.9 ps. These medians follow whichever modes still carry the heat, so more scattering can raise them.", "By frequency, in steps of 25 cm⁻¹ from zero, the shares of the heat are 18, 32, 21, 10, 6, 3, 3, 1, 1 and 1%, with 5% above 250. By branch, counted from the lowest at each wavevector, the first 6 carry 33, 24, 19, 5, 3 and 3%, and the other 18 together 13%.", "These are the 8 modes with the largest shares of the heat on this mesh of 1,350 wavevectors, each with its number of equivalent wavevectors, its frequency, speed and lifetime, and their joint share: branch 2 at q = (1/5, 1/15, 0), ×4, 21 cm⁻¹, 2.6 km/s, 64 ps, 3.4%; branch 1 at q = (1/5, 0, 0), ×2, 13 cm⁻¹, 2.6 km/s, 110 ps, 2.7%; branch 1 at q = (0, 1/15, 0), ×2, 16 cm⁻¹, 2.7 km/s, 75 ps, 2.6%; branch 3 at q = (1/5, 0, 0), ×2, 26 cm⁻¹, 5.3 km/s, 24 ps, 2.5%; branch 1 at q = (1/5, 1/15, 0), ×4, 20 cm⁻¹, 2.6 km/s, 42 ps, 2.1%; branch 3 at q = (0, 1/15, 0), ×2, 32 cm⁻¹, 5.4 km/s, 15 ps, 2.0%; branch 2 at q = (0, 0, 1/9), ×2, 16 cm⁻¹, 2.5 km/s, 60 ps, 2.0%; branch 3 at q = (0, 1/15, 1/9), ×4, 44 cm⁻¹, 4.9 km/s, 8.1 ps, 1.6%. The modes nearest Γ also stand for the longer waves that the mesh misses, so their shares, and those of the lowest frequencies, depend on the mesh. The four-phonon rates are sampled at random, so the lifetime and share of a mode that is scattered mostly that way can be far off.", "It would be 23% higher without four-phonon scattering, the same with one isotope of each element, and the same by relaxation times, which treat every collision as resisting the flow. Tunnelling between modes gives 12% of it, or 0.22 W/(m K), which is left out of the shares of the heat above. Our own correction for the longest sound waves, which phono3py's mesh samples poorly, gives 11% of the conductivity. In grains of 100 nm, whose walls scatter every phonon, it is 1.49 W/(m K), or 79% as much. That includes 0.22 W/(m K) of tunnelling, which was calculated again with the walls' scattering added to the modes' widths. Of the heat in those grains, tunnelling aside, half is carried below 62 cm⁻¹ and nine tenths below 180, and the lowest three branches carry 69%. With tunnelling, the conductivity within such a grain is 1.26 W/(m K) along a, 1.94 along b and 1.27 along c. Tunnelling isn't calculated again for the mean values without four-phonon scattering and with one isotope of each element, but is held at 0.22 W/(m K).", "By the fitted force constants, the lowest optical mode at Γ is 68 cm⁻¹, moving the atoms mostly along a, with 39% of its kinetic energy on Mn (24% on Mn1 and 15% on Mn2), 24% on Se, 21% on Ca (15% on Ca2) and 10% on S; and the lowest mode of the waves that double the cell, at q = (0, 0, 1/2), is 51 cm⁻¹, moving the atoms mostly along a, with 44% of its kinetic energy on Se, 34% on Mn (30% on Mn2) and 16% on Ca (15% on Ca1). A mode can be low because its atoms are heavy, so these shares needn't show which atom is held most loosely.", "At 600 K its phonons are strongly damped. Heat then also shifts their frequencies, which is left out, and can change the value by a third or more.", "A separate calculation of its harmonic spectrum, by frozen waves, found no imaginary mode at its own wavevectors.", "The remaining notes are on the crystal's structure and ground state.", "Without a U, the gap in r²SCAN of a compound with moments on an open d shell can be several times too narrow."]}, "run_times": {"this_property": ["Drawing of randomly displaced supercells: 1 s on 4 vCPUs (Intel Xeon).", "r²SCAN single point, 90 runs (spin-polarised): from 12 s (48 atoms, 3 k-points) to 91 s (80 atoms, 6 k-points) on 16 vCPUs (Intel Xeon), summing to 57 min.", "PBEsol+U single point (16 atoms, 36 k-points, spin-polarised): 69 s on 4 vCPUs (Intel Xeon).", "PBEsol+U single point (16 atoms, 144 k-points, spin-polarised): 28 s on 16 vCPUs (Intel Xeon).", "PBEsol+U relaxation (16 atoms, 36 k-points, spin-polarised, 6 steps): 19 s on 16 vCPUs (Intel Xeon).", "PBEsol+U single point with band energies, 2 runs (16 atoms, 144 k-points, spin-polarised): 31 s (bands at 17 k-points) and 70 s (bands at 145 k-points) on 16 vCPUs (Intel Xeon).", "PBEsol+U DFPT permittivity and Born charges with their ground state (16 atoms, 48 k-points, further k-points of its own for the field's response, spin-polarised): 1.9 min on 16 vCPUs (Intel Xeon).", "phono3py and FourPhonon, phonon Boltzmann transport with three-phonon scattering and randomly sampled four-phonon processes, after a fit of force constants to given forces (8 atoms, 1,350 three-phonon q-points): 7.0 min on 16 vCPUs (Intel Xeon).", "Together these used 18 vCPU-hours."]}}